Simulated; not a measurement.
{"formula": "Sc4Rh3Ga", "space_group": "P4/mmm", "property": "Bader charges", "method": {"name": "r²SCAN, with Bader's analysis of the density", "program": "our DFT code", "known_error": "In our tests on over 100 crystals, our DFT code's and VASP's mean charges of an element differed by 0.01 e in the median, and by about 0.3 e at most, in perchlorates, where our DFT code's match a calculation with all the electrons."}, "notes": ["Sites are numbered by element in the order of the structure's list, and are given only where an element's atoms differ by 0.05 e or more.", "A Bader charge is not an oxidation state: in a salt it's usually smaller, and in an alloy it also counts how the atoms share the space.", "Our own script averages the atoms' charges, and gives any maximum of the density on a bond between two like atoms of a non-metal or metalloid to those atoms.", "Electrons between the atoms, as in an electride, count as an atom's unless the density has a maximum there."], "values": {"mean_charges_e": {"Sc": 1.54, "Rh": -1.65, "Ga": -1.24}, "charges_of_unlike_sites_e": {"Sc1": 1.58, "Sc2": 1.51, "Rh1": -1.6, "Rh2": -1.67}, "mean_basin_volumes_Å3": {"Sc": 10.5, "Rh": 23.7, "Ga": 23.6}}, "structure": {"cell": {"a": 3.231, "c": 13.092}, "sites": [["Sc", "2g", 0, 0, 0.1223], ["Sc", "2g", 0, 0, 0.3657], ["Rh", "1c", 0.5, 0.5, 0], ["Rh", "2h", 0.5, 0.5, 0.2465], ["Ga", "1d", 0.5, 0.5, 0.5]], "relaxed_in": "r²SCAN", "starting_structure": "a calculated one from the Alexandria database"}, "ground_state": {"method": "r²SCAN", "program": "our DFT code", "energy_above_hull_meV_per_atom": 11, "magnetic_order": "none"}, "run_times": {"this_property": ["Our DFT code, r²SCAN single point with Bader charges (8 atoms, 676 k-points): 19 s on 4 vCPUs (AMD EPYC)."]}}